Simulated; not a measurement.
{"formula": "La3Pd2Ag9", "space_group": "Immm", "property": "orbital make-up of the electronic states", "method": {"name": "r²SCAN, with Löwdin's projections of the states", "program": "our DFT code", "known_error": "In our tests on 61 crystals, our DFT code and VASP agreed within 0.05 eV on a centre and 1 point on a share nine times in ten, but another choice of orbitals often changes a share by 10 to 60% of itself, and typically moves a centre by 0.1 eV, or by 0.3 for an early metal's d and 0.7 for a metal's p."}, "notes": ["Our DFT code projects the states on free atoms' orbitals, made orthogonal by Löwdin's method, and our own script averages over energy, so counts and shares are approximate.", "A shell's centre is the mean energy of the middle 80% of its filled states, over all its element's atoms, and its marks are the means around their 10% and 90% points. Its count includes its share of the bonds, so a formally empty shell has one too.", "Energies are from the Fermi level, and states are counted down to −12 eV, or −17 for La 5d. A shell may have gaps between its marks, so its centre is a mean and needn't be a level. Weight in a distant band can pull a mark far out, and the centre too.", "Densities of states are of both spins, and are converged to about 5%, except beside narrow peaks and in dips. Those at the Fermi level are averaged over about 0.1 eV, so beside a steep edge they take in its tail.", "The rest of the states lies in shells that aren't named, such as most elements' outer s, or in no orbital, as between the atoms. Most metals' empty p shells aren't projected on, so their neighbours' counts and shares take in part of that weight.", "The d shell of La is wide enough to take in part of the neighbours' states, so its weight in the filled states and at the Fermi level can be too high.", "The f shell of La is empty in the free atom, so its count is mixed in from other states, and its weight in the filled states and at the Fermi level depends much on the projection."], "values": {"filled_shells": {"La 5d": {"electrons_per_atom": 2.2, "centre_eV": -2.42, "lower_mark_eV": -5.6, "upper_mark_eV": -0.3}, "La 4f": {"electrons_per_atom": 0.2, "centre_eV": -2.28, "lower_mark_eV": -5.4, "upper_mark_eV": -0.2}, "Pd 4d": {"electrons_per_atom": 9.4, "centre_eV": -2.75, "lower_mark_eV": -4.7, "upper_mark_eV": -1.8}, "Ag 4d": {"electrons_per_atom": 9.8, "centre_eV": -5.0, "lower_mark_eV": -6.0, "upper_mark_eV": -3.7}}, "states_at_the_fermi_level_per_eV_per_atom": 0.41, "mean_states_per_eV_per_atom_in_ranges_from_the_fermi_level": {"−1.5 to 0 eV": 0.37, "−0.3 to 0 eV": 0.36, "0 to 0.3 eV": 0.48, "0 to 1.5 eV": 0.84}, "shares_at_the_fermi_level_percent": {"La 5d": 45, "Ag 4d": 6, "Pd 4d": 6, "La 4f": 5, "the rest": 39}, "states_at_the_fermi_level_per_eV_per_atom_of_its_element": {"La 5d": 0.86, "La 4f": 0.094, "Pd 4d": 0.16, "Ag 4d": 0.04}}, "structure": {"cell": {"a": 4.668, "b": 9.906, "c": 13.016}, "sites": [["La", "2a", 0, 0, 0], ["La", "4i", 0, 0, 0.3098], ["Pd", "4h", 0, 0.172, 0.5], ["Ag", "2d", 0.5, 0, 0.5], ["Ag", "8l", 0, 0.2756, 0.1221], ["Ag", "8l", 0, 0.3602, 0.334]], "relaxed_in": "r²SCAN", "starting_structure": "a calculated one from the Alexandria database"}, "ground_state": {"method": "r²SCAN", "program": "our DFT code", "energy_above_hull_meV_per_atom": 48, "magnetic_order": "none"}, "notes_on_the_results": {"notes": ["Within 1.5 eV of the Fermi level the density of states, per eV and atom and averaged over about 0.1 eV, is highest (2.70) at the upper end of that range. Within 1.5 eV of the Fermi level it is lowest (0.27) at −1.25 eV."]}, "run_times": {"this_property": ["Our DFT code, r²SCAN single point with density of states (14 atoms, 9×9×9 k-mesh, 16×16×16 k-mesh for the density of states): 5.2 min on 16 vCPUs (Intel Xeon)."]}}